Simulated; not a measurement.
{"formula": "VW2Pt8", "space_group": "C2/m", "property": "relaxed structure and formation energy", "method": {"name": "r²SCAN", "program": "our DFT code", "known_error": "On magnetic metals in our tests, it missed measured formation enthalpies by 0.08 eV per atom and volumes by 2% on average. Its competing phases and elements may have used any of our builds. Put on one zero, their energies agreed within 0.13 meV per atom in nine of ten, but about one magnetic run in fifty ended in another state."}, "notes": ["A learned potential took the relaxation's first steps, and DFT finished it. No distortion of lower symmetry was looked for, except any that an order of spins or orbitals brings, so the crystal may be unstable against one.", "The values with spin–orbit coupling rest on a further run, with no atom moved and the spins started along c. All the others leave it out. In our tests on six compounds, our DFT code and VASP differed by 0.01 eV per atom on average in the coupling's effect on the formation energy.", "The hull is built from a list of measured and predicted phases of these elements, in the same method. Most of those were relaxed by a learned potential and then loosely by DFT, which in a few left the potential's cell as it was.", "In our tests the cohesive energies of 22 transition metals missed by 0.4 eV per atom on average, and a compound carries its elements' errors in proportion.", "The states at the Fermi level are averaged over about 0.1 eV.", "A label such as Pt1 counts that element's sites, in the structure's order.", "The formation energy is relative to bcc V, bcc W and fcc Pt.", "Our list of phases has no other structure of this formula, so none was compared.", "r²SCAN can give a metal moments that are too large, or that the real one lacks, and can choose the wrong order."], "structure": {"cell": {"a": 14.164, "b": 3.913, "c": 6.239, "beta": 105.82}, "sites": [["V", "2a", 0, 0, 0], ["W", "4i", 0.2761, 0, 0.3626], ["Pt", "4i", 0.0958, 0, 0.447], ["Pt", "4i", 0.1814, 0, 0.9156], ["Pt", "4i", 0.3614, 0, 0.8097], ["Pt", "4i", 0.4532, 0, 0.2663]], "relaxed_in": "r²SCAN", "before_relaxation": {"source": "a calculated one from the Alexandria database", "space_group": "C2/m", "cell": {"a": 14.265, "b": 3.935, "c": 6.27, "beta": 105.72}, "sites": [["V", "2a", 0, 0, 0], ["W", "4i", 0.2773, 0, 0.3659], ["Pt", "4i", 0.0954, 0, 0.4462], ["Pt", "4i", 0.1812, 0, 0.9161], ["Pt", "4i", 0.3632, 0, 0.8121], ["Pt", "4i", 0.4535, 0, 0.2637]]}}, "values": {"formation_energy_eV_per_atom": -0.335, "energy_above_hull_meV_per_atom": 60, "cohesive_energy_eV_per_atom": 6.34, "band_gap_eV": 0.0, "states_at_fermi_level_per_eV_per_atom": 0.88, "unenhanced_sommerfeld_coefficient_mJ_per_K2_per_mol_of_atoms": 2.08, "density_g_per_cm3": 19.76, "volume_Å3_per_atom": 15.12, "magnetic_order": "antiferromagnetic", "kind_of_order_is_decided_in_this_method": true, "net_moment_μB_per_formula_unit": 0.0, "formation_energy_with_spin_orbit_eV_per_atom": -0.317, "band_gap_with_spin_orbit_eV": 0.0, "states_at_fermi_level_with_spin_orbit_per_eV_per_atom": 0.83, "dimensions_of_bonding": 3, "is_polar": false, "nearest_neighbours_Å": {"Pt–Pt": 2.7, "W–Pt": 2.71, "V–Pt": 2.75}, "neighbours": {"V": "12 Pt (2 at 2.75, 6 at 2.76 and 4 at 2.80 Å) [cuboctahedron]", "W": "10 Pt at 2.71 to 2.79 Å and 2 W at 2.83 Å [cuboctahedron]", "Pt1": "8 Pt at 2.70 to 2.96 Å, 3 W (2 at 2.71 and 1 at 2.75 Å) and 1 V at 2.75 Å [cuboctahedron]", "Pt2": "3 W (1 at 2.75 and 2 at 2.79 Å), 8 Pt at 2.75 to 2.84 Å and 1 V at 2.76 Å [cuboctahedron]", "Pt3": "7 Pt at 2.70 to 2.80 Å, 3 W (1 at 2.72 and 2 at 2.76 Å) and 2 V at 2.80 Å [cuboctahedron]", "Pt4": "1 W at 2.73 Å, 9 Pt at 2.75 to 2.86 Å and 2 V at 2.76 Å [cuboctahedron]"}, "shortest_distances_of_other_pairs_Å": {"V–V": 3.91, "V–W": 3.95}, "lowest_mixture_of_other_formulas": [{"formula": "WPt2", "space_group": "Immm", "share_of_atoms": 0.409, "formation_energy_eV_per_atom": -0.348, "structure_is_from": "the Materials Project"}, {"formula": "VPt3", "space_group": "Pm-3m", "share_of_atoms": 0.364, "formation_energy_eV_per_atom": -0.524, "structure_is_from": "the Materials Project"}, {"formula": "WPt4", "space_group": "I4/m", "share_of_atoms": 0.227, "formation_energy_eV_per_atom": -0.276, "structure_is_by_analogy": true}], "energy_above_that_mixture_meV_per_atom": 60}, "run_times": {"relaxation_and_ground_state": ["The learned potential PET-OMat, first guess at the structure, which DFT may not use (11 atoms): 10 s on 4 vCPUs (AMD EPYC).", "Our DFT code, r²SCAN single point, 2 runs (11 atoms): 25 s (200 k-points, light settings) and 40 s (72 k-points, spin-polarised) on 4 vCPUs (Intel Xeon).", "Our DFT code, r²SCAN single point, 14 runs: from 12 s (11 atoms, 200 k-points, spin-polarised, light settings) to 63 s (22 atoms, 144 k-points, spin-polarised, light settings) on 16 vCPUs, summing to 6.4 min.", "Our DFT code, r²SCAN relaxation, 6 runs: from 15 s (11 atoms, 240 k-points, 6 steps) to 81 s (22 atoms, 320 k-points, spin-polarised, 5 steps) on 16 vCPUs, summing to 4.3 min.", "Our DFT code, r²SCAN single point with band energies (22 atoms, 320 k-points, bands at 236 k-points, spin-polarised): 1.8 min on 16 vCPUs (AMD EPYC).", "Our DFT code, r²SCAN single point with density of states (22 atoms, 80 k-points, 640-point k-mesh for the density of states, spin-polarised): 58 s on 16 vCPUs (AMD EPYC).", "Our DFT code, r²SCAN+SOC single point with density of states (22 atoms, 80 k-points, 640-point k-mesh for the density of states): 4.3 min on 16 vCPUs (AMD EPYC).", "Together these used 4.8 vCPU-hours."]}}